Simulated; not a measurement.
{"formula": "C5H5BO4", "space_group": "P2_1/c", "property": "electric field gradients and quadrupole couplings", "method": {"name": "r²SCAN+rVV10", "program": "dft", "known_error": "In our tests on 74 crystals, 83 quadrupole couplings of various elements lay typically 10% from the measured ones, and within 25% four times in five, though small ones can be far off."}, "notes": ["The gradients are for atoms at rest. Vzz is the tensor's principal value of largest size. A coupling is the size of eQVzz/h, for the isotope's tabulated quadrupole moment Q (Stone, IAEA, INDC(NDS)-0833, 2021). A site's number counts its element's sites in the structure's order.", "Our tests had no ²H. Where water or a CH₃, NH₃ or NH₄ group turns, a measured coupling is an average, and can be far smaller.", "The remaining notes are on the crystal's structure and ground state.", "In a crystal of molecules, the gap in r²SCAN+rVV10 was typically 35 to 45% narrower than by G₀W₀ in our tests."], "structure": {"cell": {"a": 3.566, "b": 14.152, "c": 11.149, "beta": 96.02}, "sites": [["C", "4e", 0.0606, 0.1321, 0.1908], ["C", "4e", 0.0854, 0.7427, 0.9236], ["C", "4e", 0.129, 0.5976, 0.411], ["C", "4e", 0.2228, 0.6778, 0.4861], ["C", "4e", 0.4133, 0.6786, 0.6066], ["H", "4e", 0.1898, 0.1006, 0.2729], ["H", "4e", 0.2272, 0.5391, 0.0782], ["H", "4e", 0.2004, 0.5247, 0.4295], ["H", "4e", 0.2359, 0.0959, 0.7028], ["H", "4e", 0.4558, 0.7483, 0.6491], ["B", "4e", 0.0816, 0.6347, 0.9522], ["O", "4e", 0.0873, 0.2284, 0.1847], ["O", "4e", 0.1048, 0.0721, 0.6258], ["O", "4e", 0.2686, 0.6057, 0.0579], ["O", "4e", 0.4784, 0.1064, 0.839]], "relaxed_in": "r²SCAN+rVV10", "starting_structure": "a measured one from the Crystallography Open Database"}, "values": {"sites": {"C1": {"Vzz_1e21_V_per_m2": -3.8, "asymmetry": 0.68}, "C2": {"Vzz_1e21_V_per_m2": -4.48, "asymmetry": 0.31}, "C3": {"Vzz_1e21_V_per_m2": 2.15, "asymmetry": 0.53}, "C4": {"Vzz_1e21_V_per_m2": 1.89, "asymmetry": 0.28}, "C5": {"Vzz_1e21_V_per_m2": 5.37, "asymmetry": 0.36}, "H1": {"Vzz_1e21_V_per_m2": 2.9, "asymmetry": 0.1, "isotope": "2H", "quadrupole_coupling_size_MHz": 0.201, "highest_NQR_line_MHz": 0.156}, "H2": {"Vzz_1e21_V_per_m2": 3.27, "asymmetry": 0.08, "isotope": "2H", "quadrupole_coupling_size_MHz": 0.226, "highest_NQR_line_MHz": 0.174}, "H3": {"Vzz_1e21_V_per_m2": 2.93, "asymmetry": 0.05, "isotope": "2H", "quadrupole_coupling_size_MHz": 0.203, "highest_NQR_line_MHz": 0.154}, "H4": {"Vzz_1e21_V_per_m2": 2.93, "asymmetry": 0.08, "isotope": "2H", "quadrupole_coupling_size_MHz": 0.202, "highest_NQR_line_MHz": 0.156}, "H5": {"Vzz_1e21_V_per_m2": 2.54, "asymmetry": 0.02, "isotope": "2H", "quadrupole_coupling_size_MHz": 0.175, "highest_NQR_line_MHz": 0.132}, "B": {"Vzz_1e21_V_per_m2": 2.82, "asymmetry": 0.21, "Vzz_axis": "at 90° to its shortest bond (to O)", "isotope": "11B", "quadrupole_coupling_size_MHz": 2.77, "highest_NQR_line_MHz": 1.4}, "O1": {"Vzz_1e21_V_per_m2": 13.0, "asymmetry": 0.14, "isotope": "17O", "quadrupole_coupling_size_MHz": 8.02, "highest_NQR_line_MHz": 2.4}, "O2": {"Vzz_1e21_V_per_m2": 9.51, "asymmetry": 0.34, "isotope": "17O", "quadrupole_coupling_size_MHz": 5.89, "highest_NQR_line_MHz": 1.73}, "O3": {"Vzz_1e21_V_per_m2": 10.3, "asymmetry": 0.21, "isotope": "17O", "quadrupole_coupling_size_MHz": 6.36, "highest_NQR_line_MHz": 1.89}, "O4": {"Vzz_1e21_V_per_m2": -16.9, "asymmetry": 0.16, "isotope": "17O", "quadrupole_coupling_size_MHz": 10.4, "highest_NQR_line_MHz": 3.12}}}, "ground_state": {"method": "r²SCAN+rVV10", "program": "dft", "energy_above_hull_meV_per_atom": 308, "magnetic_order": "none"}, "notes_on_the_results": {"notes": ["By Löwdin's projections, B's p orbital along the axis of Vzz holds 0.51 electrons, and the two across it 0.66 each on average. These counts move charge from anions to cations, so they compare only between sites with like neighbours, and to about 0.03 electron. In our tests an imbalance of under 0.2 electron followed the gradient poorly.", "The remaining notes are on the crystal's structure and ground state.", "Its volume ends 5% smaller than in the measured structure from which it began. The calculation leaves out thermal and zero-point expansion."]}, "run_times": {"this_property": ["r²SCAN+rVV10 single point with electric field gradients (60 atoms, 72 k-points): 21 s on 16 vCPUs (AMD EPYC).", "r²SCAN+rVV10 single point (60 atoms, 72 k-points): 28 s on 16 vCPUs (AMD EPYC).", "Together these used 13 vCPU-minutes."]}}